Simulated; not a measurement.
{"property": "how strain changes a hop's barrier", "host": "wurtzite GaN", "formula": "GaN", "defect": "an interstitial Al", "symbol": "Al_i", "method": "Plane-wave PAW DFT, in a supercell of 156 sites with one k-point away from Γ, Gaussian smearing of 0.01 eV and no symmetry, at 0 K and without vibrations, dispersion or spin–orbit coupling. The starts are the lowest form and the highest saddle of the lowest path for long-range travel that a search with elastic bands had found in r²SCAN, without strain and with an older build. r²SCAN relaxed the atoms to 0.005 eV/Å without strain, and to 0.01 at each strain of the series. The saddle, to twice those forces, came from a minimum-mode search that tested its curvature and order once but not its ends, and was mostly followed by relaxations across that mode and our own Newton steps along it. HSE06 and PBEsol each moved the atoms again, without strain. Each method has its own lattice and elastic constants, and its cutoff's middle is 570 eV in r²SCAN, 510 eV in HSE06 and 510 eV in PBEsol. Each relaxed cell was searched for lower electronic states. A strained one starts from the unstrained structure and magnetic order, so another form may come lower under strain. Dipoles come from the stress less the perfect supercell's, averaged over the defect's own symmetry. Charged formation energies have Kumagai and Oba's correction, with r²SCAN's static permittivity and its slope in the strain. Their dipoles take the band edge's own slope, in place of the program's estimated offset. A barrier is a plain difference of energies.", "known_error": "This kind missed its check against measurements. The main methods missed five measured migration volumes, all small, by 93% of their mean size on average. Only one was in a host with a gap, germanium, where r²SCAN has the right sign but over twice the size. No saddle's anisotropy was checked. A migration volume can depend on the supercell's size, mostly in oxides and Ge. In r²SCAN a larger supercell changed 13 of 77 migration volumes by over 10% and 0.5 Å³, with a median of 19% among those. Ten of them were among the 32 in oxides, and two among the five in Ge.", "definitions": "Strain and stress are positive in tension. The conventional cell's a lies along x and its b in the plane of x and y, and tensors are listed as xx, yy, zz, yz, xz and xy. The elastic dipole is minus the formation energy's slope in the strain, with the atoms' chemical potentials fixed. The relaxation volume is that energy's slope in the pressure, where 1 Å³ is 6.24 meV/GPa. It's the crystal's change of volume at a fixed number of sites. An atom's listed neighbours are only its nearest, and may leave out bonds that are over about a tenth longer. A charged defect's values depend on where its electrons go, and have the Fermi level tied to the valence band's top unless they name the conduction band. Where a strain splits either edge, dipoles and slopes take its mean. The barrier is the saddle's energy over the lowest form's, which needn't lie beside it, and leaves out the defect's formation. The migration dipole is the saddle's less the mean over the lowest form's orientations, and a positive migration volume means that pressure raises the barrier. Under biaxial strain the crystal is a film on the named plane with a free face, and under uniaxial stress a bar along the named direction with free sides, both by linear elasticity. Planes or directions that are alike in r²SCAN are listed apart where another method tells them apart. They may be alike only by chance. Otherwise that method's state has less symmetry, or a slight distortion was averaged away in r²SCAN, and then which of them is singled out is arbitrary. Slopes are for the printed orientation under each equivalent plane or direction. The series takes at each sign the one that lowers the energy most, as if the defect could turn, and does so for the form and the saddle separately, so it gives the easiest copy of this hop, which needn't be enough for long-range travel. The barrier's slopes hold only while a strain splits the lowest form's orientations by less than kT.", "notes": ["This charge needn't be the stable one at a given Fermi level.", "Without strain, one such path runs only within one plane, or any equivalent one, and the search found none as low that spreads further.", "At a biaxial strain of -2% in r²SCAN, the saddle may have changed its form, as an atom moved 0.36 Å.", "At a biaxial strain of -1% in r²SCAN, the saddle may have changed its form, as an atom moved 0.32 Å.", "At a biaxial strain of +2% in r²SCAN, the saddle may have changed its form, as an atom moved 0.34 Å."], "host_crystal": {"space_group": "P6_3mc", "a_b_c_Å": {"r²SCAN": [3.184, 3.184, 5.184], "HSE06": [3.185, 3.185, 5.178], "PBEsol": [3.183, 3.183, 5.185]}, "volume_per_atom_Å3": {"r²SCAN": 11.38, "HSE06": 11.37, "PBEsol": 11.37}, "bulk_modulus_GPa": {"r²SCAN": 196, "HSE06": 199, "PBEsol": 189}, "elastic_constants_in_r²SCAN_GPa": {"C11": 362, "C12": 133, "C13": 94, "C33": 400, "C44": 98, "C66": 115}, "band_gap_eV": {"r²SCAN": 2.37, "HSE06": 3.22, "PBEsol": 1.89}, "gap_under_pressure_meV_per_GPa": {"r²SCAN": 35.7, "HSE06": 38.6, "PBEsol": 34.9}}, "lowest_form": {"charge": 3, "net_spin_μB": 0, "structure_in_r²SCAN": {"point_group_within_0.1_Å": "3m", "in_words": "One Al lies between the sites, with 3 N at 1.89 Å and 6 Ga at 2.42 to 2.57 Å.", "nearest_atoms_Å": ["Al 0.00 0.00 0.00", "N -1.49 -0.86 0.78", "N 1.49 -0.85 0.78", "N 0.00 1.72 0.78", "Ga 1.77 -1.01 -1.30", "Ga -1.77 -1.01 -1.30", "Ga 0.00 2.04 -1.29", "Ga 0.00 -1.99 1.61", "Ga -1.73 1.00 1.61", "Ga 1.73 1.00 1.61"]}, "Bader_charges_and_volumes_in_r²SCAN": "Al +2.49 e and 3.5 Å³; the perfect host's Ga +1.67 e and 9.2 Å³; the perfect host's N -1.67 e and 13.6 Å³", "elastic_dipole_eV": {"r²SCAN": [19.5, 19.5, 9.3, 0.0, 0.0, 0.0], "HSE06": [18.2, 18.2, 8.0, 0.0, 0.0, 0.0], "PBEsol": [19.2, 19.2, 8.4, 0.0, 0.0, 0.0]}, "relaxation_volume_Å3": {"r²SCAN": 13.1, "HSE06": 11.9, "PBEsol": 13.3}, "relaxation_volume_with_the_Fermi_level_at_the_conduction_band_Å3": {"r²SCAN": 30.3, "HSE06": 30.5, "PBEsol": 30.1}}, "saddle": {"charge": 3, "net_spin_μB": 0, "structure_in_r²SCAN": {"point_group_within_0.1_Å": "1", "in_words": "One Al lies between the sites, with 3 N at 1.79 to 1.82 Å and 3 Ga at 2.31 to 2.51 Å. One Ga has 3 N at 1.78 to 2.00 Å and 1 Al at 2.31 Å, and lies 0.75 Å from a site of Ga, which in the perfect crystal has 4 neighbours at a mean 1.95 Å. The host's other largest moves are Ga by 0.69 Å, Ga by 0.44 Å and N by 0.31 Å.", "nearest_atoms_Å": ["Ga 0.54 -0.13 1.01", "Al -0.54 0.13 -1.01", "N 0.08 -0.24 2.73", "N 0.05 1.50 -0.03", "N -1.61 -1.14 -0.32", "N -0.02 -0.21 -2.72", "N 1.62 -1.12 -0.16", "Ga -1.86 -1.39 -2.34", "Ga 0.09 1.80 -2.78"]}, "Bader_charges_and_volumes_in_r²SCAN": "Al +2.46 e and 3.8 Å³; Ga +1.47 e and 10.0 Å³", "elastic_dipole_eV": {"r²SCAN": [26.1, 23.7, 22.0, 0.1, 3.2, 2.1], "HSE06": [24.8, 22.2, 22.2, 0.3, 3.2, 2.0], "PBEsol": [25.4, 24.2, 19.2, -0.1, 3.0, 3.0]}, "relaxation_volume_Å3": {"r²SCAN": 19.5, "HSE06": 18.6, "PBEsol": 19.5}, "relaxation_volume_with_the_Fermi_level_at_the_conduction_band_Å3": {"r²SCAN": 36.7, "HSE06": 37.1, "PBEsol": 36.3}}, "hop": {"largest_moves_between_its_ends": "Al by (-1.5, 1.0, -0.4) Å and Ga by (-1.0, -0.8, -0.8) Å", "barrier_eV": {"r²SCAN": 1.25, "HSE06": 1.31, "PBEsol": 1.26}, "migration_dipole_eV": {"r²SCAN": [6.6, 4.2, 12.8, 0.1, 3.2, 2.1], "HSE06": [6.7, 4.1, 14.2, 0.3, 3.2, 2.0], "PBEsol": [6.3, 5.0, 10.8, -0.1, 3.0, 3.0]}, "migration_volume_Å3": {"r²SCAN": 6.4, "HSE06": 6.7, "PBEsol": 6.2}, "slopes_of_the_barrier": {"meV_per_%_of_biaxial_strain": {"(0 0 1)": {"r²SCAN": -48, "HSE06": -40, "PBEsol": -60}}, "meV_per_%_of_strain_under_uniaxial_stress": {"[1 0 0]": {"r²SCAN": -32, "HSE06": -31, "PBEsol": -29}, "[1 1 0]": {"r²SCAN": -33, "HSE06": -27, "PBEsol": -50}, "[0 1 0]": {"r²SCAN": 16, "HSE06": 18, "PBEsol": 18}}}, "classical_rates_with_an_assumed_prefactor_of_1e13_per_s": {"at_400_°C": {"log10_of_hops_per_s": {"r²SCAN": 3.6, "HSE06": 3.2, "PBEsol": 3.6}, "factor_at_1_GPa_of_pressure": {"r²SCAN": 0.5, "HSE06": 0.49, "PBEsol": 0.51}, "range_of_the_methods_in_decades": 0.4}, "at_1000_°C": {"log10_of_hops_per_s": {"r²SCAN": 8.0, "HSE06": 7.8, "PBEsol": 8.0}, "factor_at_1_GPa_of_pressure": {"r²SCAN": 0.69, "HSE06": 0.68, "PBEsol": 0.7}, "range_of_the_methods_in_decades": 0.2}}}, "agreement_of_the_methods": "Each of the defect's volumes and slopes has 3 methods. Of the 9 that aren't close to zero, they agree on every sign, and their range is a median 10% of the largest size.", "series_in_r²SCAN": {"hydrostatic_pressure": {"volume_change_%": [-1.5, 0.0, 1.5], "pressure_GPa": [3.05, 0.0, -2.84], "lowest_form": {"mean_distance_from_Al_to_its_3_nearest_N_Å": [1.897, 1.891, 1.886]}, "saddle": {"mean_distance_from_Al_to_its_3_nearest_N_Å": [1.794, 1.801, 1.808]}, "barrier_eV": [1.373, 1.253, 1.139]}, "biaxial_strain_on_(0 0 1)": {"strain_%": [-2.0, -1.0, 0.0, 1.0, 2.0], "stress_GPa": [-9.67, -4.67, 0.0, 4.32, 8.31], "volume_change_per_unit_strain": 1.53, "lowest_form": {"mean_distance_from_Al_to_its_3_nearest_N_Å": [1.875, 1.883, 1.891, 1.898, 1.905]}, "saddle": {"mean_distance_from_Al_to_its_3_nearest_N_Å": [1.8, 1.803, 1.801, 1.807, 1.813]}, "barrier_eV": [1.276, 1.273, 1.253, 1.184, 1.098]}, "uniaxial_stress_along_[1 0 0]_unless_another_is_named": {"strain_%": [-1.0, 0.0, 1.0], "stress_GPa": [-3.1, 0.0, 2.98], "volume_change_per_unit_strain": 0.52, "lowest_form": {"mean_distance_from_Al_to_its_3_nearest_N_Å": [1.889, 1.891, 1.895]}, "saddle": {"direction": ["[0 1 0]", null, "[1 1 0]"], "mean_distance_from_Al_to_its_3_nearest_N_Å": [1.801, 1.801, 1.806]}, "barrier_eV": [1.237, 1.253, 1.209]}}, "run_times": ["r²SCAN relaxation and search for lower states of the perfect supercell, in the DFT code (156 atoms): 181 s on 8 vCPUs (AMD EPYC).", "r²SCAN relaxation and search for lower states, in the DFT code (157 atoms): 161 s on 8 vCPUs (AMD EPYC).", "r²SCAN relaxations and searches for lower states under strain of the perfect supercell, in the DFT code, 5 runs (156 atoms): 207 to 513 s each on 8 vCPUs (AMD EPYC).", "r²SCAN relaxations and searches for lower states under strain, in the DFT code (157 atoms): 939 s on 8 vCPUs (AMD EPYC).", "r²SCAN saddle search and search for lower states, in the DFT code (157 atoms): 650 s on 8 vCPUs (AMD EPYC).", "r²SCAN saddle searches and searches for lower states under strain, in the DFT code (157 atoms): 3,945 s on 8 vCPUs (AMD EPYC).", "HSE06 relaxation and search for lower states of the perfect supercell, in the DFT code (156 atoms): 30 s on one H200.", "HSE06 relaxation and search for lower states, in the DFT code (157 atoms): 38 s on one H200.", "HSE06 saddle search and search for lower states, in the DFT code (157 atoms): 30 s on one H200.", "PBEsol relaxation and search for lower states of the perfect supercell, in the DFT code (156 atoms): 77 s on 8 vCPUs (AMD EPYC).", "PBEsol relaxation and search for lower states, in the DFT code (157 atoms): 90 s on 8 vCPUs (AMD EPYC).", "PBEsol saddle search and search for lower states, in the DFT code (157 atoms): 382 s on 8 vCPUs (AMD EPYC)."]}